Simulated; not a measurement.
{"property": "migration barrier, by several methods", "host": "GeO2", "host_structure": "α-quartz", "defect": "interstitial S", "charge": 2, "unpaired_electrons": 0, "definition": "The highest point of the lowest path that was found on which the guest can travel without end in at least one direction, counted from the defect's lowest form (a form is a relaxed local minimum), at a fixed charge and spin. As for diffusion in equilibrium, the path needn't pass through that form, though a guest that starts there has to get out of it first. The guest may take a host atom's site while that atom stays beside it (within 3.3 Å for the lowest form, unless the path has a lower one, and about 4.7 Å on the way, or 0.3 Å more in the larger cell). It leaves out the energy to form the defect, and any trapping at others. That path is r²SCAN's, for travel in all three dimensions, to within about 0.05 eV. A rough first look in r²SCAN tried the charges +2, 0 and −2. This one was taken as the lowest of those over part of the gap. It needn't be the stable one at a given Fermi level.", "in_every_method": "The structures are r²SCAN's, in fixed supercells on the host's r²SCAN lattice, and the other methods' values are at those. A method shares the doubts of those that it builds on. There is no zero-point, thermal or spin–orbit term, and the two functionals have no added dispersion term. The values are for supercells with no spin polarisation, and a state with opposite moments on two parts of the defect can be lower. A charged cell has a uniform background, and no correction, which would nearly cancel in a barrier.", "check_against_measurements": "The only measured barriers of interstitials in oxides were of H, Li and He in TiO₂, SnO₂ and In₂O₃. The methods agreed far better with each other than with those. The search can miss a lower form or path, which no later method would mend, and a measured barrier can include trapping or be along a harder direction.", "methods": [{"method": "r²SCAN", "program": "dft", "how": "Plane-wave PAW DFT, on the host's r²SCAN lattice, with the supercell fixed and all atoms free. Forms were relaxed from many starts and joined by climbing-image elastic bands, in r²SCAN at 420 eV, in 72 sites with one mean-value k-point. The search then went on from its low forms and hops in 243 sites with the Γ point. In all it took 236 relaxations and 208 bands in r²SCAN. r²SCAN's barrier is from single points on the deciding structures, at 520 eV with one mean-value k-point. Those runs were made earlier, and aren't among the times below.", "known_error": "It missed 5 measured barriers in oxides by 0.42 eV on average (at worst 1.16 too low).", "barrier_eV": 1.19}, {"method": "HSE06", "program": "dft", "how": "r²SCAN's value, plus the change from r²SCAN to HSE06 in self-consistent single points, in 72 sites at 520 eV with one mean-value k-point.", "known_error": "It missed 5 measured barriers in oxides by 0.44 eV on average (at worst 1.17 too low).", "barrier_eV": 1.28}, {"method": "RPA+ on r²SCAN's orbitals", "program": "dft", "how": "r²SCAN's value, plus the change from r²SCAN to exact exchange with random-phase correlation and a local short-range correction, evaluated once on r²SCAN's orbitals. That is for the whole cell of 72 sites at 500 eV, without the cores' correlation, at the one k-point (½, ½, 0).", "known_error": "It missed 5 measured barriers in oxides by 0.47 eV on average (at worst 1.16 too low). Another k-point moved its change by up to 0.24 eV in a test with a small gap, and by 0.03 or less in four others.", "barrier_eV": 1.18, "each_run_with_its_scf": ["14.4 minutes on 32 vCPUs, with 20 GiB", "14.1 minutes on 32 vCPUs, with 20 GiB"]}, {"method": "RPA+ on HSE06's orbitals", "program": "dft", "how": "HSE06's value, plus the change from HSE06 to exact exchange with random-phase correlation and a local short-range correction, evaluated once on HSE06's orbitals. That is for the whole cell of 72 sites at 500 eV, without the cores' correlation, at the one k-point (½, ½, 0).", "known_error": "It missed 5 measured barriers in oxides by 0.47 eV on average (at worst 1.16 too low). Other k-points moved its change by up to 0.05 eV in five hops in Si and Ge.", "barrier_eV": 1.2, "each_run_with_its_scf": ["20.1 minutes on 32 vCPUs, with 24 GiB", "16.2 minutes on 32 vCPUs, with 24 GiB"]}, {"method": "CCSD(T) embedded in RPA+", "program": "dft", "how": "The value in RPA+ on HSE06's orbitals, plus the change when coupled cluster with singles, doubles and perturbative triples replaces it for 56 electrons on and around 1 S, 4 O and 2 Ge, in the same cell and at the same k-point. It keeps about 8 to 11 virtual natural orbitals for each occupied one, with an MP2 correction for more. The rest of the crystal stays in RPA+.", "known_error": "It missed 5 measured barriers in oxides by 0.46 eV on average (at worst 1.13 too low). A larger region or more virtual orbitals moved it by up to 0.03 eV in five simple closed-shell hops.", "barrier_eV": 1.25, "each_run_with_its_scf_and_rpa": ["39.8 minutes on 32 vCPUs, with 30 GiB", "45.9 minutes on 32 vCPUs, with 30 GiB"]}], "warnings_in_those_runs": {"correlation_precision": "With these settings, the correlated method runs partly below double precision."}, "structures": {"about": "r²SCAN's places in the smaller cell, in Å, of the atoms near the change, at the minimum and then at the saddle, where like atoms are paired by nearness. The saddle needn't lie beside the minimum, so the arrows needn't show a single hop, and an atom's periodic image may be nearer to the guest than the place that is shown. A star marks CCSD(T)'s region.", "unit_cell_ang": [[4.986, 0.0, 0.0], [-2.493, 4.318, 0.0], [0.0, 0.0, 5.677]], "supercell_ang": [[9.973, 0.0, 0.0], [-4.986, 8.637, 0.0], [0.0, 0.0, 11.354]], "atoms": ["S* 0.00 0.00 0.00 → 0.84 -1.22 -0.44", "O* 1.38 -0.04 -0.77 → 2.14 -0.65 -1.11", "O* -0.89 1.00 -0.84 → -0.83 1.05 -0.28", "Ge* 2.59 1.31 -0.51 → 2.62 1.08 -0.65", "O* -0.30 -2.31 -2.01 → -0.04 -2.12 -1.95", "O* 1.83 -1.36 1.75 → 1.81 -1.51 1.61", "Ge* 0.48 1.57 1.64 → 0.01 1.49 1.18", "Ge 0.02 -3.41 -0.68 → 0.21 -3.53 -0.54", "O -0.81 -2.84 0.74 → -0.80 -2.84 0.72", "O 2.40 2.04 -2.06 → 2.40 2.02 -2.08", "O 4.19 0.79 -0.11 → 4.26 0.85 -0.15", "O 1.97 2.14 0.90 → 1.70 1.60 0.72", "Ge -2.69 1.04 -0.87 → -2.52 1.09 -0.67", "O 1.70 -3.46 -0.24 → 1.76 -4.06 0.08", "O 0.19 0.51 2.98 → -0.16 0.29 2.45", "Ge 2.52 -2.88 1.20 → 2.61 -3.08 1.27", "O -0.32 0.08 -3.38 → -0.29 0.18 -3.38", "O 1.84 -1.52 -4.04 → 1.83 -1.48 -4.15", "Ge 0.22 -1.55 -3.46 → 0.21 -1.45 -3.58"]}, "run_times": ["r²SCAN single point, in the DFT code, 2 runs (73 atoms): 7 to 9 s each on 16 vCPUs (AMD EPYC).", "HSE06 single point, in the DFT code, 2 runs (73 atoms): 36 to 44 s each on 16 vCPUs (AMD EPYC).", "RPA+ single point on r²SCAN's orbitals, in the DFT code, 2 runs (73 atoms): 848 to 866 s each on 32 vCPUs (AMD EPYC).", "RPA+ single point on HSE06's orbitals, in the DFT code, 2 runs (73 atoms): 976 to 1,206 s each on 32 vCPUs (AMD EPYC, Intel Xeon).", "CCSD(T) within RPA+ single point on HSE06's orbitals, in the DFT code, 2 runs (73 atoms): 2,388 to 2,753 s each on 32 vCPUs (AMD EPYC)."]}